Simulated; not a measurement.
{"formula": "ZrNi4Sn", "space_group": "F-43m", "property": "pair of antisites", "of": {"defect": "Ni and Sn on each other's sites", "charge": 0}, "method": {"name": "r²SCAN supercell, relaxed in a fixed cell", "program": "dft", "known_error": "It wasn't checked against measurement; in our tests larger cells changed it by up to 0.52 eV, and may change it by more where the two atoms aren't neighbours or leave their sites."}, "notes": ["Two nearby atoms of unlike elements, from among Ni, Sn and Zr, were exchanged in a ferromagnetic supercell of 48 atoms that repeats every 9.7 Å, and all atoms were relaxed in the fixed cell.", "The values leave out spin–orbit coupling."], "caution": "The crystal's structure or ground state is in some doubt; see the notes after the results.", "structure": {"cell": {"a": 6.87}, "sites": [["Zr", "4a", 0, 0, 0], ["Ni", "16e", 0.6252, 0.6252, 0.6252], ["Sn", "4c", 0.25, 0.25, 0.25]], "relaxed_in": "r²SCAN", "starting_structure": "a calculated one from the Materials Project"}, "values": {"energy_to_exchange_two_nearby_atoms_eV": 0.84}, "ground_state": {"method": "r²SCAN", "program": "dft", "energy_above_hull_meV_per_atom": 29, "magnetic_order": "ferromagnetic"}, "notes_on_the_results": {"notes": ["The cheapest pair is Ni–Sn (2.85 Å), whose exchange takes 0.84 eV.", "The mean distance to the atoms that were nearest to each site goes from 2.43 to 2.48 Å with Sn on Ni's site (6 Ni) and from 2.88 to 2.83 Å with Ni on Sn's site (4 Zr, 1 Sn and 11 Ni, which end at 2.64 to 2.94 Å).", "It changes the crystal's net moment by −0.94 μB.", "A learned potential (PET-OMat) gave DFT its first guesses, and found no other low minimum by pushing the atoms around this pair, leaving aside any in which it goes back. Also relaxed: Sn–Zr (2.97 Å), 0.34 eV higher. That comparison is only on the relaxation's coarser k-points. A further pair was relaxed only with that potential, which puts Ni–Zr (2.85 Å) higher, though it can misrank them.", "The remaining notes are on the crystal's structure and ground state.", "DFT often gives a metal weak moments that the real one lacks, so this one's may not be real."]}, "run_times": {"this_property": ["The learned potential PET-OMat, relaxations of a supercell with an antisite pair (48 atoms, 3 defect positions): 41 s on 16 vCPUs (AMD EPYC).", "r²SCAN relaxation in a fixed cell, 3 runs (48 atoms, 3×3×3 k-mesh, spin-polarised, 4 steps): 70 s to 2.6 min each on 16 vCPUs, summing to 5.1 min.", "r²SCAN single point, 5 runs (48 atoms, spin-polarised): from 32 s (3×3×3 k-mesh) to 6.3 min (6×6×6 k-mesh) on 16 vCPUs, summing to 11 min.", "r²SCAN single point, 2 runs (6 atoms, spin-polarised): 11 s (6×6×6 k-mesh) and 31 s (12×12×12 k-mesh) on 4 vCPUs (AMD EPYC).", "Together these used 4.6 vCPU-hours.", "Its runs, timed or not, include those on the perfect crystal."]}}